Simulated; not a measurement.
{"formula": "YIr2", "space_group": "Fd-3m", "property": "relaxed structure and ground state", "method": {"name": "PBE", "program": "VASP 6.6.1", "in_general": "The crystal is relaxed with density functional theory in VASP, a plane-wave PAW code, using PBE, a GGA functional, with spin. DFT starts from a learned potential's guess (PET-MAD or PET-OMat) where that lies near the starting structure, and from the starting structure too where the guess goes far. A few collinear magnetic orders are tried wherever a moment survives, and the relaxation keeps the starting symmetry unless such an order lowers it. All this is at 0 K, for perfectly ordered crystals, without zero-point energy, spin–orbit coupling, a Hubbard U or long-range dispersion forces. VASP gives the energies, forces and stresses, and our own optimiser moves the atoms and the cell, with the stress corrected for the finite cutoff."}, "values": {"volume_Å3_per_atom": 18.14, "density_g_per_cm3": 14.44, "formation_energy_eV_per_atom": -0.811, "band_gap_eV": 0.0, "magnetic_order": "none"}, "structure": {"origin_choice": 2, "cell": {"a": 7.58}, "sites": [["Y", "8a", 0.125, 0.125, 0.125], ["Ir", "16d", 0.5, 0.5, 0.5]], "relaxed_in": "PBE", "starting_structure": "a measured one from the Crystallography Open Database", "before_relaxation": {"space_group": "Fd-3m", "origin_choice": 2, "cell": {"a": 7.5}, "sites": [["Y", "8a", 0.125, 0.125, 0.125], ["Ir", "16d", 0.5, 0.5, 0.5]]}}, "measured": ["Measured at an unlisted temperature: a = 7.500 Å (Compton and Matthias, Acta Crystallographica 12, 651, 1959; COD 2310885). The relaxed volume is 3.2% larger."], "notes_on_the_results": {"notes": ["Relaxed YIr₂: space group Fd-3m, 6 atoms in the primitive cell, 18.14 Å³ per atom, 14.44 g/cm³", "Neighbours: Y has 12 Ir at 3.14 Å and 4 Y at 3.28 Å. Ir has 6 Ir at 2.68 Å and 6 Y at 3.14 Å [icosahedron].", "Formation energy: −0.811 eV per atom, from hcp Y (space group P6_3/mmc) and fcc Ir (space group Fm-3m).", "Magnetism: no moments. No lower state came from starting with parallel or opposed spins.", "Band gap (PBE): none, so it is a metal. The density of states at the Fermi level, averaged over about 0.1 eV, is 0.55 per eV per atom."]}, "run_times": {"this_calculation": ["VASP, PBE single point, 9 runs (6 atoms): from 10 s (6×6×6 k-mesh, light settings) to 39 s (6×6×6 k-mesh, spin-polarised, light settings) on 16 vCPUs, summing to 4.0 min.", "The learned potential PET-OMat, finite-difference Hessian to precondition DFT's relaxation (6 atoms): 12 s on 4 vCPUs (AMD EPYC).", "VASP, PBE relaxation (6 atoms, 6×6×6 k-mesh, 2 steps): 29 s on 16 vCPUs (AMD EPYC).", "VASP, PBE single point with band energies (6 atoms, 432 k-points, bands at 45 k-points): 29 s on 16 vCPUs (Intel Xeon).", "Together these used 80 vCPU-minutes."]}}